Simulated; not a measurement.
{"formula": "K3Mn2SnBr9", "space_group": "P-3m1", "property": "refractive index and optical absorption", "method": {"name": "r²SCAN+U+rVV10 by independent particles, moved to HSE06's gap, without excitons, local fields, phonons or spin–orbit coupling", "program": "dft", "known_error": "We have no test on magnets, and in our tests on 54 other crystals with direct gaps over 1.2 eV, it missed the refractive index measured below the gap by 3% on average."}, "notes": ["In a magnet one shift for all transitions is crude, and those within an ion's own shell, which colour many such crystals, are missing.", "Spin–orbit coupling, which is left out, narrows the band gap by an estimated 0.07 eV, and may move the onsets by as much.", "The onsets share the error of HSE06's gap. We have no test on such magnets, and in our tests on 44 magnetic insulators of 3d metals HSE06 missed the measured gap by 0.7 eV on average.", "The remaining notes are on the crystal's structure and ground state.", "In our tests on five chlorides and bromides, the gap in r²SCAN with a U was up to 1.5 eV too narrow.", "r²SCAN+U+rVV10 can choose the wrong magnetic order, or give one to a crystal that really has none."], "caution": "The crystal's structure or ground state is in some doubt; see the notes after the results.", "structure": {"cell": {"a": 7.64, "c": 9.656}, "sites": [["K", "1a", 0, 0, 0], ["K", "2d", "1/3", "2/3", 0.2915], ["Mn", "2d", "1/3", "2/3", 0.841], ["Sn", "1b", 0, 0, 0.5], ["Br", "3e", 0.5, 0, 0], ["Br", "6i", 0.1705, 0.8295, 0.6854]], "relaxed_in": "r²SCAN+U+rVV10 (U = 1.7 eV on Mn)", "starting_structure": "a calculated one from the Alexandria database"}, "values": {"refractive_index_at_long_wavelengths": 1.94, "electronic_permittivity": 3.78, "refractive_index_at_589_nm": 2.04, "refractive_index_at_589_nm_by_polarisation": {"across c": 2.03, "along c": 2.06}, "birefringence_at_long_wavelengths": 0.027, "birefringence_at_589_nm": 0.03, "abbe_number": 13, "onset_of_direct_absorption_at_1_per_μm_eV": 3.45, "onset_above_band_gap_eV": 0.43, "onset_of_direct_absorption_at_10_per_μm_eV": 3.57, "direct_absorption_at_589_nm_per_μm": 0, "efficiency_of_an_ideal_solar_cell_0.5_μm_thick_by_direct_absorption_percent": 1.2}, "ground_state": {"method": "r²SCAN+U+rVV10", "program": "dft", "energy_above_hull_meV_per_atom": 79, "magnetic_order": "antiferromagnetic"}, "notes_on_the_results": {"notes": ["Every transition is moved up by 0.55 eV, which makes the least direct gap 3.45 eV, as in HSE06. The band gap in HSE06 is 3.02 eV, and without phonons nothing is absorbed between the two.", "The transition across r²SCAN+U+rVV10's least direct gap, at H, is allowed: its Kane energy 2|p|²/m is 1.01 eV, as a mean over polarisations (1.5 across c and 0.00 along c).", "Some polarisation reaches 1 per μm at 3.45 eV, and at 3.54 eV all of them do, a spread of 0.09 eV. By axis, it is first reached at 3.45 eV across c and 3.54 eV along c.", "Up to 10 eV, the mean ε₂, smoothed by 0.1 eV, has 5 peaks, of which the lowest in energy and the most prominent are 2.4 at 3.7 eV, 3.3 at 4.5 eV, 4.3 at 5.1 eV and 4.9 at 8.7 eV.", "Sunlight (AM1.5G) offers 1.7 mA/cm² above the band gap of 3.02 eV, of which a film 500 nm thick on a mirror, with no reflection at its front, absorbs 0.5 by direct transitions. With only the radiative loss of a perfect absorber with that gap, a film's efficiency would be 1.2%. With so indirect a gap a real film also absorbs with a phonon's help, as silicon does, and could be far more efficient.", "The remaining notes are on the crystal's structure and ground state.", "In rougher runs, whose k-points may differ, another magnetic order lies only 2.3 meV per Mn above the one that is given, and has a gap in r²SCAN+U+rVV10 that is about 0.4 eV narrower."]}, "run_times": {"this_property": ["HSE06 single point with band energies (15 atoms, 18 k-points, bands at 2 k-points, spin-polarised): 53 s on 16 vCPUs (Intel Xeon).", "PBEsol+U single point (15 atoms, 9 k-points, spin-polarised): 11 s on 4 vCPUs (Intel Xeon).", "HSE06 single point (15 atoms, 18 k-points, spin-polarised): 32 s on 16 vCPUs (Intel Xeon).", "r²SCAN+U+rVV10 single point with independent-particle optics (15 atoms, 100 k-points, 162 bands, k·p interpolation between the k-points, spin-polarised): 85 s on 16 vCPUs (Intel Xeon).", "r²SCAN+U+rVV10 single point with independent-particle optics (15 atoms, 100 k-points, 1 k-point for the optics, 45 empty bands, spin-polarised): 79 s on 16 vCPUs (Intel Xeon).", "Together these used 67 vCPU-minutes."]}}